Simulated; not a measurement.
{"formula": "Cs4KPu3O12", "space_group": "Immm", "property": "relaxed structure and formation energy", "method": {"name": "r²SCAN", "program": "dft", "known_error": "On compounds of Pa to Cm in our tests, with or without rVV10, it missed over 50 measured formation enthalpies by 0.07 to 0.08 eV per atom and 147 volumes by 2.2% on average."}, "notes": ["A learned potential took the relaxation's first steps, and DFT finished it. No distortion of lower symmetry was looked for, except any that an order of spins or orbitals brings, so the crystal may be unstable against one.", "The values with spin–orbit coupling rest on a further run, with no atom moved and the spins started along c. All the others leave it out. With Pa to Cm we haven't tested the coupling's effect on the formation energy against measurement, and it can differ much between functionals and between programs.", "The hull is built from a list of measured and predicted phases of these elements, in the same method. Most of those were relaxed by a learned potential and then loosely by DFT, which in a few left the potential's cell as it was.", "In our tests the cohesive energies of Th to Cm missed by up to 1 eV per atom.", "The density takes Pu's mass number as 244.", "A label such as Pu1 counts that element's sites, in the structure's order.", "The formation energy is relative to bcc Cs, bcc K, distorted δ-Pu (not its usual form, antiferromagnetic in r²SCAN, unlike the real metal) and O₂ molecules.", "Our list of phases has no other structure of this formula, so none was compared.", "A partly filled 5f shell has several states in r²SCAN, and a calculation can end in one that is up to 0.1 eV per atom above the lowest, with another gap and another ranking of the magnetic orders. An order of the 5f electrons can distort a crystal far more here than it really does: in our tests it strained a cubic one by 3.5%.", "The moments on plutonium are the spins alone, without the orbital moment, which opposes the spin and is usually as large or larger. The real moments on plutonium, and their order, may be quite different, or they may vanish.", "Plutonium has no stable isotope, so this crystal is radioactive.", "Its two gaps alone don't show whether spin–orbit coupling has inverted the bands.", "With spin–orbit coupling a gap in r²SCAN is usually too narrow, unless the bands are inverted, so it needn't be nearer the real one than the gap without.", "r²SCAN can choose the wrong magnetic order, or give one to a crystal that really has none."], "caution": "Some of these results are doubtful; see the notes after them.", "values": {"formation_energy_eV_per_atom": -2.453, "energy_above_hull_meV_per_atom": 0, "cohesive_energy_eV_per_atom": 4.82, "band_gap_eV": 0.41, "gap_is_direct": false, "least_direct_gap_eV": 0.54, "density_g_per_cm3": 6.97, "volume_Å3_per_atom": 17.81, "magnetic_order": "ferrimagnetic", "kind_of_order_is_decided_in_this_method": true, "net_moment_μB_per_formula_unit": 3.0, "formation_energy_with_spin_orbit_eV_per_atom": -2.516, "band_gap_with_spin_orbit_eV": 0.21, "dimensions_of_bonding": 3, "is_polar": false, "nearest_neighbours_Å": {"Pu–O": 1.82, "K–O": 2.62, "Cs–O": 3.16}, "neighbours": {"Cs": "12 O (6 at 3.16, 2 at 3.18 and 4 at 3.19 Å) [CsO₁₂ cuboctahedron]", "K": "6 O (4 at 2.62 and 2 at 2.67 Å) [KO₆ octahedron]", "Pu1": "6 O (2 at 1.82, 2 at 2.12 and 2 at 2.46 Å, the nearest two 180° apart) [PuO₆ octahedron, uneven bonds]", "Pu2": "6 O (2 at 1.82, 2 at 2.20 and 2 at 2.34 Å, the nearest two 180° apart) [PuO₆ octahedron, uneven bonds]", "Pu3": "6 O (2 at 1.84, 2 at 2.03 and 2 at 2.25 Å) [PuO₆ octahedron, uneven bonds]", "O1, O3 and O5": "1 Pu at 1.82 to 1.84 Å, 1 K at 2.62 to 2.67 Å and 4 Cs at 3.18 to 3.19 Å", "O2 and O4": "2 Pu at 2.12 to 2.34 Å (180° apart) and 4 Cs at 3.16 Å", "O6": "2 Pu at 2.03 and 2.46 Å (180° apart) and 4 Cs at 3.16 Å"}, "shortest_distances_of_other_pairs_Å": {"Cs–K": 3.87, "Cs–Pu": 3.87}, "lowest_mixture_of_other_formulas": [{"formula": "Cs2PuO4", "space_group": "I4/mmm", "share_of_atoms": 0.525, "formation_energy_eV_per_atom": -2.454, "structure_is_from": "the Materials Project"}, {"formula": "CsPuO4", "space_group": "P2_1/c", "share_of_atoms": 0.225, "formation_energy_eV_per_atom": -2.418, "structure_is_by_analogy": true}, {"formula": "K2Pu2O7", "space_group": "P-1", "share_of_atoms": 0.138, "formation_energy_eV_per_atom": -2.639, "structure_is_by_analogy": true}, {"formula": "CsK2PuO5", "space_group": "Immm", "share_of_atoms": 0.113, "formation_energy_eV_per_atom": -2.282, "structure_is_from": "Alexandria"}], "energy_above_that_mixture_meV_per_atom": -1}, "structure": {"cell": {"a": 8.898, "b": 8.91, "c": 8.986}, "sites": [["Cs", "8k", 0.25, 0.25, 0.25], ["K", "2a", 0, 0, 0], ["Pu", "2b", 0, 0.5, 0.5], ["Pu", "2c", 0.5, 0.5, 0], ["Pu", "2d", 0.5, 0, 0.5], ["O", "4e", 0.295, 0, 0], ["O", "4f", 0.2533, 0.5, 0], ["O", "4g", 0, 0.2937, 0], ["O", "4h", 0, 0.2626, 0.5], ["O", "4i", 0, 0, 0.297], ["O", "4j", 0.5, 0, 0.2739]], "relaxed_in": "r²SCAN", "before_relaxation": {"source": "a calculated one from the Alexandria database", "space_group": "Im-3m", "cell": {"a": 8.992}, "sites": [["Cs", "8c", 0.25, 0.25, 0.25], ["K", "2a", 0, 0, 0], ["Pu", "6b", 0, 0.5, 0.5], ["O", "12d", 0.25, 0, 0.5], ["O", "12e", 0.2936, 0, 0]]}}, "notes_on_the_results": {"notes": ["The crystal's relaxation began in space group Im-3m with 20 atoms in the primitive cell, and didn't keep that symmetry.", "Through its 6 O, each Pu shares corners with 4 Pu (Pu–O–Pu 180°). That count leaves out Cs and K.", "The starting structure's symmetry leaves electrons in a partly filled degenerate level, so strains that split it were tried too, and led to this state.", "Spin–orbit coupling, which the search of orders leaves out, splits an f shell's levels by itself, so the real crystal may gain nothing by distorting.", "The band gap is indirect, from the zone-boundary point k = (0.5, 0.5, 0.5) to Γ. Both edges of the gap belong to the majority spin. The least direct gap within one spin lies at a point near k = (0, 0.25, 0). r²SCAN puts the filled 5f levels of plutonium too high and the empty ones too low, so the real gap may be much wider than r²SCAN's, as it was by 1.5 to 2 eV in our tests of three dioxides. Here k is in the reciprocal axes of the conventional cell."]}, "run_times": {"relaxation_and_ground_state": ["The learned potential PET-OMat, first guess at the structure, which DFT may not use (20 atoms): 11 s on 4 vCPUs (AMD EPYC).", "r²SCAN single point, 17 runs (20 atoms): from 25 s (4×4×4 k-mesh, light settings) to 5.9 min (32 k-points, spin-polarised, light settings) on 4 vCPUs (Intel Xeon), summing to 22 min.", "r²SCAN single point, 25 runs (spin-polarised): from 12 s (20 atoms, 108 k-points) to 2.2 min (40 atoms, 32 k-points, light settings) on 16 vCPUs, summing to 21 min.", "r²SCAN relaxation, 5 runs (spin-polarised): from 52 s (20 atoms, 5×5×5 k-mesh, 5 steps) to 11 min (40 atoms, 63 k-points, 8 steps) on 16 vCPUs, summing to 21 min.", "r²SCAN single point with band energies, 3 runs (20 atoms, spin-polarised): from 12 s (32 k-points, bands at 17 k-points) to 65 s (108 k-points, bands at 71 k-points) on 16 vCPUs, summing to 1.7 min.", "r²SCAN+SOC single point with band energies, 2 runs (20 atoms, 32 k-points): 2.9 min (bands at 17 k-points) and 11 min (with a search for the band edges over many further k-points) on 16 vCPUs (Intel Xeon).", "Together these used 17 vCPU-hours."]}}